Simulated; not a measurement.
{"fragment": "SiHCl2", "formula": "SiHCl2", "face": "NiSi(111)", "about": "Part of a network of reactions for the thermal atomic layer deposition of NiSi on itself. The slab was cut from the crystal at rev-vdW-DF2's lattice (a = 5.156, b = 3.364, c = 5.600 Å), and is 8.2 Å thick, with its lowest 57% of atoms held and Ni and Si outermost. In rev-vdW-DF2 it had the lowest surface energy, by only 1 to 3%, of 39 endings of 9 low-index faces that aren't polar, each in its smallest cell, at chemical potentials midway between those of the film's equilibria with its two neighbouring solids. In rev-vdW-DF2's tests of this slab with Cl, CO and an adatom, a finer k-mesh than the energies' moved an energy of adsorption by up to 0.01 eV (0.8%), a wider cell (where the site was the same) by 0.009 eV (0.7%), and more held layers by 0.03 eV (2.3%), where the percentages are of those energies' mean size.", "method": "Plane-wave PAW DFT. rev-vdW-DF2 made the structures and vibrations, from starts that learned potentials proposed, and r²SCAN+rVV10, optB88-vdW and RPBE are single points on those structures. optB88-vdW is close kin to rev-vdW-DF2, so their agreement shows little, and RPBE has no dispersion, so it binds large fragments too weakly. A star marks what is adsorbed. Each fragment is alone in its cell on a clean face, where a film that grows is crowded and rough. Energies are electronic, with no zero-point energy unless they say so. The slab is Ni42Si48, with its lowest 51 atoms held, in a cell of 1.16 nm² by 25 Å, with a dipole correction. Its k-mesh is 2×2 shifted for structures and 3×3 shifted for energies, which are extrapolated from a Gaussian smearing of 0.2 eV. Each energy had a search for lower electronic states. rev-vdW-DF2's also tested for a magnet, and the other methods have spin only where it found one. Free molecules and solids were relaxed in rev-vdW-DF2 too, in cells and meshes of their own, and each method has one cutoff for them and the slab. Atoms count as bonded within 1.22 times the sum of their covalent radii plus 0.1 Å, and hollows of different stacking aren't told apart. Wavenumbers are with the slab held still, so by the reduced mass the stretch of a bond to one of its atoms is too low, by up to about half where that atom is much the lighter.", "search": "The learned potential PET-MAD relaxed 112 starts, which were made by docking it at random sites. It then tried 64 changes to the lowest. Another learned potential relaxed 144 more starts. DFT relaxed 5 of the proposed structures.", "known_errors": ["Against 9 binding energies of H, O and small molecules on Ru, Rh and Ir, derived from measurements, the mean absolute error was 0.33 eV (29% of the mean size) in rev-vdW-DF2, 0.49 (43%) in r²SCAN+rVV10, 0.33 (29%) in optB88-vdW and 0.29 (25%) in RPBE. In rev-vdW-DF2, all of them were too strong. RPBE's error is mostly that of NH₃ and two alkanes, which it binds too weakly or not at all. In rev-vdW-DF2, 7 differences between them of over 0.2 eV (0.61 on average) were 25% off, and 100% had the right sign. So rev-vdW-DF2 missed our pass mark (0.2 eV and 25%, with differences under 50% off and 85% right in sign). Trends between faces are barely tested. No measured case had a halogen, a precursor or a large ligand, or was on Mo or a compound.", "A random 75 early fragments were searched again, about three times as hard and from another seed. In rev-vdW-DF2 that found a state over 0.1 eV lower (3% of a mean formation energy) in 6 of them, by at most 0.8 eV. The larger ones among them had had about 50 to 65 starts on PET-MAD, where later ones have 112."], "first_starts_that_became_something_else_on_PET-MAD": {"SiHCl* + Cl*": 19, "SiCl2* + H*": 1, "SiCl* + Cl* + H*": 1, "SiH* + 2 Cl*": 1}, "formation_energy_eV": {"reaction": "2 HCl(g) + SiH4(g) → SiHCl2* + 2.5 H2(g)", "rev-vdW-DF2": -2.65, "r²SCAN+rVV10": -2.81, "optB88-vdW": -2.76, "RPBE": -1.89, "range": "0.92 eV, 36% of their mean size (0.16 eV without RPBE)", "signs": "agree"}, "in_rev-vdW-DF2": {"bonded": "Si to 1 Si", "bonds_to_the_slab_Å": {"Si2–Si(s)": [2.35]}, "own_bonds_Å": {"Cl1–Si2": 2.08, "Si2–H3": 1.49, "Si2–Cl4": 2.07}, "bader_charge_e": -0.16, "bader_charges_e": {"Cl1": -0.74, "Si2": 1.95, "H3": -0.62, "Cl4": -0.74}, "work_function_eV": {"clean": 4.92, "with_it": 5.17}, "largest_move_of_a_slab_atom_Å": 0.07, "wavenumbers_cm-1": "20 28 34 102 106 187 291 482 526 698 732 2153", "poses_and_their_eV_above_it_on_the_structures_mesh": [["Si to 1 Si", 0.0], ["Cl to 1 Si; Si to 1 Ni and 1 Si", 0.09], ["Si to 1 Ni and 1 Si; H to 1 Ni", 0.22]], "structure_Å": "Cl1 0.00 0.00 2.83; Si2 0.77 -1.86 2.31; H3 -0.21 -2.88 2.81; Cl4 2.54 -2.15 3.33; Si(s) 1.25 -1.92 0.01"}, "run_times": ["a search for a fragment's poses with the learned potential PET-MAD (94 atoms): 469 s on 16 vCPUs (AMD EPYC).", "relaxations with a learned potential, and not DFT (94 atoms): 24 s on one shared H100.", "rev-vdW-DF2 relaxation of a slab, 6 runs (90 to 94 atoms): 40 to 236 s each on 16 vCPUs (AMD EPYC).", "rev-vdW-DF2 single point on a slab, with a search for lower electronic states, 3 runs (90 to 94 atoms): 27 to 372 s each on 16 vCPUs (AMD EPYC).", "r²SCAN+rVV10 single point on a slab, with a search for lower electronic states, 2 runs (90 to 94 atoms): 126 to 208 s each on 16 vCPUs (AMD EPYC).", "optB88-vdW single point on a slab, with a search for lower electronic states, 2 runs (90 to 94 atoms): 44 to 81 s each on 16 vCPUs (AMD EPYC).", "RPBE single point on a slab, with a search for lower electronic states, 2 runs (90 to 94 atoms): 29 to 60 s each on 16 vCPUs (AMD EPYC).", "rev-vdW-DF2 force constants of an adsorbate by finite differences in the DFT code (94 atoms): 467 s on 16 vCPUs (AMD EPYC)."]}